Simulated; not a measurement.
{"formula": "Fe4NiIr", "space_group": "P2_1/m", "property": "magnetic ground state among collinear orders", "method": {"name": "r²SCAN", "program": "dft", "known_error": "On metals of V to Ni other than oxides and halides in our tests, it told rightly whether a magnet has a net moment or is an antiferromagnet in 82 of 96, made strong magnets' net moments 14% too large on average, and gave moments to 13 of 22 that have no magnetic order. Its competing phases and elements may have used any of our builds. Put on one zero, their energies agreed within 0.13 meV per atom in nine of ten, but about one magnetic run in fifty ended in another state."}, "notes": ["The moments are spins alone, and a site's is that within a sphere whose radius is about 0.4 of its atom's shortest bond.", "A label such as Fe1 counts that element's sites, in the structure's order.", "The values with spin–orbit coupling rest on a further run, with no atom moved and the spins started along c. All the others leave it out.", "Moments that are too large can reverse the polarisation's sign, as they do in iron.", "r²SCAN puts the magnetic metals Cr, Fe and Co too low in energy beside many of their compounds, so one that has been made can seem unstable, most of all where that element is among its competing phases.", "In our tests r²SCAN made most magnetic metals' net moments too large, a few by over half. A weak moment can be several times too large, and even a large one may not be real.", "The magnetic orders were compared without spin–orbit coupling, which is strong on Ir, and can change which is lowest."], "caution": "Some of these results are doubtful; see the notes after them.", "structure": {"cell": {"a": 5.049, "b": 4.068, "c": 7.13, "beta": 91.34}, "sites": [["Fe", "2e", 0.0125, 0.25, 0.2433], ["Fe", "2e", 0.3315, 0.25, 0.9228], ["Fe", "2e", 0.512, 0.25, 0.2543], ["Fe", "2e", 0.8286, 0.25, 0.9212], ["Ni", "2e", 0.6441, 0.25, 0.5981], ["Ir", "2e", 0.1516, 0.25, 0.5877]], "relaxed_in": "r²SCAN", "starting_structure": "a calculated one from the Alexandria database"}, "values": {"magnetic_order": "ferromagnetic", "kind_of_order_is_decided_in_this_method": true, "net_moment_μB_per_formula_unit": 12.92, "magnetisation_T": 2.06, "site_moments_μB": {"Fe1": 2.93, "Fe3": 3.05, "Fe2": 2.93, "Fe4": 2.88, "Ni": 0.95, "Ir": 0.7}, "spin_polarisation_at_fermi_level_percent": -64, "with_spin_orbit": {"sizes_of_spin_moments_μB": {"Fe": {"from": 2.88, "to": 3.05}, "Ni": 0.94, "Ir": 0.67}, "net_spin_moment_μB_per_formula_unit": 12.87}, "without_it_on_the_same_k_points": {"sizes_of_spin_moments_μB": {"Fe": {"from": 2.88, "to": 3.05}, "Ni": 0.96, "Ir": 0.71}, "net_spin_moment_μB_per_formula_unit": 12.96}, "list_of_orders": [{"order": "parallel spins", "energy_meV_per_magnetic_atom": 0}, {"order": "spins opposed in none of the Fe1–Fe4 pairs at 2.46 Å, none at 2.49 Å, none of the Fe2–Fe4 pairs at 2.51 Å, none of the Fe2–Fe3 pairs at 2.51 Å and half of the Fe3–Fe3 pairs at 4.06 Å", "energy_meV_per_magnetic_atom": 18.8}, {"order": "spins opposed in none of the Fe1–Fe4 pairs at 2.46 Å, none at 2.49 Å, all of the Fe2–Fe4 pairs at 2.51 Å, none of the Fe2–Fe3 pairs at 2.51 Å and none of the Fe3–Fe3 pairs at 4.06 Å", "energy_meV_per_magnetic_atom": 128}, {"order": "spins opposed in all of the Fe1–Fe4 pairs at 2.46 Å, none at 2.49 Å, none of the Fe2–Fe4 pairs at 2.51 Å, none of the Fe2–Fe3 pairs at 2.51 Å and none of the Fe3–Fe3 pairs at 4.06 Å", "energy_meV_per_magnetic_atom": 138}]}, "ground_state": {"method": "r²SCAN", "program": "dft", "energy_above_hull_meV_per_atom": 93}, "notes_on_the_results": {"notes": ["By their coarse meshes of k-points, the list's energies can be several meV off.", "The polarisation is averaged over about 0.1 eV, and is negative since it favours the minority spin.", "The crystal's relaxation began in space group P-1 with 12 atoms in the primitive cell, and ended within 0.03 Å of the higher symmetry of space group P2_1/m.", "This is the lowest state found from 49 collinear starts. The list's distances and energies, per Fe or Ni atom, are from rougher runs with fewer k-points, on the structure relaxed from parallel spins. With the two compared states relaxed and with the full k-points, the best other state lies 12.2 meV per Fe or Ni atom higher. The list leaves out further states, from +129 up.", "The best other state, which lay at +18.8 meV per Fe or Ni atom in the rougher runs, has relaxed into a structure that differs from the ground state's by a strain of up to 1.1% and shifts of up to 0.12 Å. A start with parallel spins that is relaxed from there reaches no clearly lower form."]}}